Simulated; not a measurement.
{"series": "Ions by the loss of Cl from MoCl(CO)ₙ, in the gas", "what_changes": "the number of CO ligands, n", "about": "These values are gathered from the members' own records, and the series may have further members that aren't given here. A pair of members is compared in the methods that have both. The methods disagree on it if two put it in opposite orders, each by more than any stated margin, and it's otherwise too close to tell if one is within that margin. Signs are counted likewise. A percentage is null where the mean size is within the margin. Agreement between methods doesn't show that they're right.", "quantities": [{"quantity": "the threshold at 0 K of dissociative attachment, with the electron on what is lost, in eV", "methods_and_checks": ["A threshold is the least energy that an electron has to bring for the parts at rest, with no barrier or resonance calculated, and a negative one means that the step gives out energy. Single points in PySCF, in a triple-zeta basis with diffuse functions (quadruple zeta for CCSD(T)), on ωB97X-D3(BJ) structures, with a shared spin–orbit shift and, unless the value is vertical, zero-point energy. A member may never have been made. Each ion has the lowest form that any start reached. Other isomers weren't searched for, and may lie lower. Thresholds of attachment aren't checked against measurements."], "members": [{"member": "e⁻ + MoCl → Mo + Cl⁻", "ωB97M-V": 0.26, "PBE0-D3(BJ)": 0.23, "r²SCAN-D4": 0.2, "B2GP-PLYP-D3(BJ)": 0.33, "CCSD(T)": 0.2}, {"member": "e⁻ + MoCl(CO) → Mo(CO) + Cl⁻", "ωB97M-V": 1.32, "PBE0-D3(BJ)": 1.23, "r²SCAN-D4": 1.23, "B2GP-PLYP-D3(BJ)": 1.37, "CCSD(T)": 1.3}, {"member": "e⁻ + MoCl(CO)2 → Mo(CO)2 + Cl⁻", "note": "The methods disagree on the spin of MoCl(CO)2: the doublet is lower in B2GP-PLYP-D3(BJ), by up to 0.02 eV. The relaxed MoCl(CO)2 is taken as the quartet in every method. The singlet of Mo(CO)2 lies too close to its triplet to be sure of its spin.", "ωB97M-V": 0.88, "PBE0-D3(BJ)": 0.79, "r²SCAN-D4": 0.74, "B2GP-PLYP-D3(BJ)": 0.66, "CCSD(T)": 0.78}, {"member": "e⁻ + MoCl(CO)3 → Mo(CO)3 + Cl⁻", "ωB97M-V": 0.19, "PBE0-D3(BJ)": 0.09, "r²SCAN-D4": 0.09, "B2GP-PLYP-D3(BJ)": 0.01, "CCSD(T)": 0.07}, {"member": "e⁻ + MoCl(CO)4 → Mo(CO)4 + Cl⁻", "ωB97M-V": -0.32, "PBE0-D3(BJ)": -0.46, "r²SCAN-D4": -0.47, "B2GP-PLYP-D3(BJ)": -0.54}, {"member": "e⁻ + MoCl(CO)5 → Mo(CO)5 + Cl⁻", "ωB97M-V": -0.76, "PBE0-D3(BJ)": -0.95, "r²SCAN-D4": -1.0, "B2GP-PLYP-D3(BJ)": -1.03}], "agreement": {"margin": 0.05, "all methods": {"on_each_member's_sign": {"agree": 5, "disagree": 0, "too_close_to_tell": 1}, "on_each_pair's_order": {"agree": 15, "disagree": 0}}, "PBE0-D3(BJ) against ωB97M-V": {"on_each_member's_sign": {"agree": 6, "disagree": 0}, "on_each_pair's_order": {"agree": 15, "disagree": 0}, "mean_difference": -0.107, "mean_absolute_difference_as_percent_of_the_mean_size": 17.2, "mean_absolute_difference_in_changes_between_members_as_percent_of_their_mean_size": 6.8}, "r²SCAN-D4 against ωB97M-V": {"on_each_member's_sign": {"agree": 6, "disagree": 0}, "on_each_pair's_order": {"agree": 15, "disagree": 0}, "mean_difference": -0.13, "mean_absolute_difference_as_percent_of_the_mean_size": 20.9, "mean_absolute_difference_in_changes_between_members_as_percent_of_their_mean_size": 8.0}, "B2GP-PLYP-D3(BJ) against ωB97M-V": {"on_each_member's_sign": {"agree": 5, "disagree": 0, "too_close_to_tell": 1}, "on_each_pair's_order": {"agree": 15, "disagree": 0}, "mean_difference": -0.128, "mean_absolute_difference_as_percent_of_the_mean_size": 27.1, "mean_absolute_difference_in_changes_between_members_as_percent_of_their_mean_size": 18.1}, "CCSD(T) against ωB97M-V": {"on_each_member's_sign": {"agree": 4, "disagree": 0}, "on_each_pair's_order": {"agree": 6, "disagree": 0}, "mean_difference": -0.075, "mean_absolute_difference_as_percent_of_the_mean_size": 11.3, "mean_absolute_difference_in_changes_between_members_as_percent_of_their_mean_size": 8.5}}}, {"quantity": "the threshold at 0 K of dissociative ionisation, in eV", "methods_and_checks": ["A threshold is the least energy that an electron has to bring for the parts at rest, with no barrier or resonance calculated, and a negative one means that the step gives out energy. Single points in PySCF, in a triple-zeta basis with diffuse functions (quadruple zeta for CCSD(T)), on ωB97X-D3(BJ) structures, with a shared spin–orbit shift and, unless the value is vertical, zero-point energy. A member may never have been made. Each ion has the lowest form that any start reached. Other isomers weren't searched for, and may lie lower. The check that follows covers only the members that are marked as within it. On 16 measured thresholds of dissociative ionisation (of halomethanes, three hydrides and three carbonyls), ωB97M-V is off by a mean of 0.25 eV (2.1%), which passes the limit of 3% that was set beforehand, as do its trends."], "members": [{"member": "e⁻ + MoCl → Mo⁺ + Cl + 2 e⁻", "ωB97M-V": 10.76, "PBE0-D3(BJ)": 10.94, "r²SCAN-D4": 11.25, "B2GP-PLYP-D3(BJ)": 10.81, "CCSD(T)": 10.81}, {"member": "e⁻ + MoCl(CO) → Mo(CO)⁺ + Cl + 2 e⁻", "ωB97M-V": 11.03, "PBE0-D3(BJ)": 11.22, "r²SCAN-D4": 11.44, "B2GP-PLYP-D3(BJ)": 11.1, "CCSD(T)": 11.1}, {"member": "e⁻ + MoCl(CO)2 → Mo(CO)2⁺ + Cl + 2 e⁻", "note": "The methods disagree on the spin of MoCl(CO)2: the doublet is lower in B2GP-PLYP-D3(BJ), by up to 0.02 eV. The relaxed MoCl(CO)2 is taken as the quartet in every method. CCSD(T) is unsure, since its triples move it by 0.63 eV for this value.", "ωB97M-V": 11.09, "PBE0-D3(BJ)": 11.38, "r²SCAN-D4": 11.64, "B2GP-PLYP-D3(BJ)": 11.29, "CCSD(T)": 11.11}, {"member": "e⁻ + MoCl(CO)3 → Mo(CO)3⁺ + Cl + 2 e⁻", "ωB97M-V": 11.49, "PBE0-D3(BJ)": 11.68, "r²SCAN-D4": 11.87, "B2GP-PLYP-D3(BJ)": 11.77, "CCSD(T)": 11.67}, {"member": "e⁻ + MoCl(CO)5 → Mo(CO)5⁺ + Cl + 2 e⁻", "ωB97M-V": 10.68, "PBE0-D3(BJ)": 10.87, "r²SCAN-D4": 11.06, "B2GP-PLYP-D3(BJ)": 10.88}], "agreement": {"margin": 0.05, "all methods": {"on_each_member's_sign": {"agree": 5, "disagree": 0}, "on_each_pair's_order": {"agree": 8, "disagree": 1, "too_close_to_tell": 1}}, "PBE0-D3(BJ) against ωB97M-V": {"on_each_member's_sign": {"agree": 5, "disagree": 0}, "on_each_pair's_order": {"agree": 10, "disagree": 0}, "mean_difference": 0.208, "mean_absolute_difference_as_percent_of_the_mean_size": 1.9, "mean_absolute_difference_in_changes_between_members_as_percent_of_their_mean_size": 11.3}, "r²SCAN-D4 against ωB97M-V": {"on_each_member's_sign": {"agree": 5, "disagree": 0}, "on_each_pair's_order": {"agree": 10, "disagree": 0}, "mean_difference": 0.442, "mean_absolute_difference_as_percent_of_the_mean_size": 4.0, "mean_absolute_difference_in_changes_between_members_as_percent_of_their_mean_size": 23.1}, "B2GP-PLYP-D3(BJ) against ωB97M-V": {"on_each_member's_sign": {"agree": 5, "disagree": 0}, "on_each_pair's_order": {"agree": 9, "disagree": 1}, "mean_difference": 0.16, "mean_absolute_difference_as_percent_of_the_mean_size": 1.5, "mean_absolute_difference_in_changes_between_members_as_percent_of_their_mean_size": 30.3}, "CCSD(T) against ωB97M-V": {"on_each_member's_sign": {"agree": 4, "disagree": 0}, "on_each_pair's_order": {"agree": 5, "disagree": 0, "too_close_to_tell": 1}, "mean_difference": 0.08, "mean_absolute_difference_as_percent_of_the_mean_size": 0.7, "mean_absolute_difference_in_changes_between_members_as_percent_of_their_mean_size": 22.2}}}, {"quantity": "the threshold at 0 K of dissociative attachment, with the electron on what remains, in eV", "methods_and_checks": ["A threshold is the least energy that an electron has to bring for the parts at rest, with no barrier or resonance calculated, and a negative one means that the step gives out energy. Single points in PySCF, in a triple-zeta basis with diffuse functions (quadruple zeta for CCSD(T)), on ωB97X-D3(BJ) structures, with a shared spin–orbit shift and, unless the value is vertical, zero-point energy. A member may never have been made. Each ion has the lowest form that any start reached. Other isomers weren't searched for, and may lie lower. Thresholds of attachment aren't checked against measurements."], "members": [{"member": "e⁻ + MoCl → Mo⁻ + Cl", "ωB97M-V": 3.23, "PBE0-D3(BJ)": 3.4, "r²SCAN-D4": 3.44, "B2GP-PLYP-D3(BJ)": 3.27, "CCSD(T)": 3.02}, {"member": "e⁻ + MoCl(CO) → Mo(CO)⁻ + Cl", "note": "The methods disagree on the spin of Mo(CO)⁻: the doublet is lower in B2GP-PLYP-D3(BJ), by up to 0.11 eV. The relaxed Mo(CO)⁻ is taken as the quartet in every method. In ωB97M-V, Mo(CO)⁻ is a mixture of spins (⟨S²⟩ is 4.20, against 3.75 for a pure quartet), and no energy is corrected for that.", "ωB97M-V": 4.03, "PBE0-D3(BJ)": 4.01, "r²SCAN-D4": 4.04, "B2GP-PLYP-D3(BJ)": 4.11, "CCSD(T)": 3.79}, {"member": "e⁻ + MoCl(CO)2 → Mo(CO)2⁻ + Cl", "note": "The methods disagree on the spin of MoCl(CO)2: the doublet is lower in B2GP-PLYP-D3(BJ), by up to 0.02 eV. The relaxed MoCl(CO)2 is taken as the quartet in every method. ωB97M-V is 0.54 eV from CCSD(T) for this value, so the main value is unsure.", "ωB97M-V": 3.37, "PBE0-D3(BJ)": 3.04, "r²SCAN-D4": 2.93, "B2GP-PLYP-D3(BJ)": 2.82, "CCSD(T)": 2.84}, {"member": "e⁻ + MoCl(CO)3 → Mo(CO)3⁻ + Cl", "note": "ωB97M-V is 0.47 eV from CCSD(T) for this value, so the main value is unsure.", "ωB97M-V": 2.7, "PBE0-D3(BJ)": 2.33, "r²SCAN-D4": 2.31, "B2GP-PLYP-D3(BJ)": 2.19, "CCSD(T)": 2.23}, {"member": "e⁻ + MoCl(CO)5 → Mo(CO)5⁻ + Cl", "note": "ωB97M-V lies 0.49 eV outside the other functionals' range for this value, so the main value is unsure. In smaller compounds of transition metals where it did so, CCSD(T) usually lay towards the others.", "ωB97M-V": 1.05, "PBE0-D3(BJ)": 0.57, "r²SCAN-D4": 0.43, "B2GP-PLYP-D3(BJ)": 0.52}], "agreement": {"margin": 0.05, "all methods": {"on_each_member's_sign": {"agree": 5, "disagree": 0}, "on_each_pair's_order": {"agree": 9, "disagree": 1}}, "PBE0-D3(BJ) against ωB97M-V": {"on_each_member's_sign": {"agree": 5, "disagree": 0}, "on_each_pair's_order": {"agree": 9, "disagree": 1}, "mean_difference": -0.206, "mean_absolute_difference_as_percent_of_the_mean_size": 9.5, "mean_absolute_difference_in_changes_between_members_as_percent_of_their_mean_size": 24.9}, "r²SCAN-D4 against ωB97M-V": {"on_each_member's_sign": {"agree": 5, "disagree": 0}, "on_each_pair's_order": {"agree": 9, "disagree": 1}, "mean_difference": -0.246, "mean_absolute_difference_as_percent_of_the_mean_size": 11.6, "mean_absolute_difference_in_changes_between_members_as_percent_of_their_mean_size": 31.8}, "B2GP-PLYP-D3(BJ) against ωB97M-V": {"on_each_member's_sign": {"agree": 5, "disagree": 0}, "on_each_pair's_order": {"agree": 9, "disagree": 1}, "mean_difference": -0.294, "mean_absolute_difference_as_percent_of_the_mean_size": 11.9, "mean_absolute_difference_in_changes_between_members_as_percent_of_their_mean_size": 27.6}, "CCSD(T) against ωB97M-V": {"on_each_member's_sign": {"agree": 4, "disagree": 0}, "on_each_pair's_order": {"agree": 5, "disagree": 1}, "mean_difference": -0.363, "mean_absolute_difference_as_percent_of_the_mean_size": 10.9, "mean_absolute_difference_in_changes_between_members_as_percent_of_their_mean_size": 28.8}}}]}